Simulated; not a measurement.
{"formula": "Na4LiCo3O8", "space_group": "C2/m", "property": "magnetic ground state among collinear orders", "method": {"name": "r²SCAN+U (U = 2.3 eV on Co)", "program": "dft", "known_error": "On oxides and halides with a U in our tests, it told rightly whether a magnet has a net moment or is an antiferromagnet in 158 of 184, missed measured ordered moments by 0.3 μB on average, and gave an order to 10 of 11 that really have none. Its competing phases and elements may have used any of our builds. Put on one zero, their energies agreed within 0.13 meV per atom in nine of ten, but about one magnetic run in fifty ended in another state."}, "notes": ["The moments are spins alone, and a site's is that within a sphere whose radius is about 0.4 of its atom's shortest bond.", "A label such as Co2 counts that element's sites, in the structure's order.", "In our tests on oxides, the gap in r²SCAN with a U missed measured ones by 0.5 eV on average, and was about as often too wide as too narrow.", "With a U, an order of the d orbitals can distort a crystal far more than it really does."], "caution": "Some of these results are doubtful; see the notes after them.", "structure": {"cell": {"a": 9.979, "b": 5.791, "c": 6.171, "beta": 122.91}, "sites": [["Na", "2a", 0, 0, 0], ["Na", "2b", 0, 0.5, 0], ["Na", "4e", 0.25, 0.25, 0], ["Li", "2c", 0, 0, 0.5], ["Co", "2d", 0, 0.5, 0.5], ["Co", "4f", 0.25, 0.25, 0.5], ["O", "4i", 0.2408, 0, 0.6899], ["O", "4i", 0.268, 0, 0.3061], ["O", "8j", 0.0272, 0.2625, 0.3078]], "relaxed_in": "r²SCAN+U (U = 2.3 eV on Co)", "starting_structure": "a guess, made by putting other elements into another crystal's structure, and relaxing or resizing it with learned potentials"}, "values": {"magnetic_order": "antiferromagnetic", "kind_of_order_is_decided_in_this_method": true, "net_moment_μB_per_formula_unit": 0.0, "site_moments_μB": {"Co2": [0.9, -0.9], "O2": [0.1, -0.1], "O3": [0.05, -0.05]}, "list_of_orders": [{"order": "the ground state's order (spins opposed in none of the Co2–Co2 pairs at 2.90 Å, all at 4.99 Å and all at 5.43 Å)", "energy_meV_per_magnetic_atom": -0.8}, {"order": "spins opposed in none of the Co2–Co2 pairs at 2.90 Å, none at 4.99 Å and all at 5.43 Å", "energy_meV_per_magnetic_atom": -0.6}, {"order": "spins opposed in none of the Co2–Co2 pairs at 2.90 Å, all at 4.99 Å and none at 5.43 Å", "energy_meV_per_magnetic_atom": -0.3}, {"order": "parallel spins", "energy_meV_per_magnetic_atom": 0}, {"order": "spins opposed in all of the Co2–Co2 pairs at 2.90 Å, none at 4.99 Å and none at 5.43 Å", "energy_meV_per_magnetic_atom": 6.8}]}, "ground_state": {"method": "r²SCAN+U", "program": "dft", "energy_above_hull_meV_per_atom": 22}, "notes_on_the_results": {"notes": ["By their coarse meshes of k-points, the list's energies can be several meV off.", "The crystal's structure is within 0.1 Å of space group R-3m.", "The crystal's relaxation began in space group R-3m with 16 atoms in the primitive cell, and didn't keep that symmetry.", "Spins are parallel out to 2.90 Å, and opposed in all of the Co2–Co2 pairs at 4.99 Å and in all at 5.43 Å. The spins form alternating (100) layers, 4.2 Å apart.", "This is the lowest state found from 15 collinear starts. The list's distances and energies, per magnetic atom, are from rougher runs with fewer k-points, on the structure relaxed from parallel spins. With the full k-points, and relaxed only where that promised a gain, this state lies 0.8 meV per magnetic atom below parallel spins. Relaxing this order promised next to no gain, so its structure is the one to which the parallel start relaxed. The list leaves out further states, from +2.6 up. The atoms that count as magnetic here are 2/3 of the Co.", "The electrons with a U may settle in several states, and this is the lowest that a search found in this cell. The orbitals with a U have less symmetry than the starting structure, and the atoms were free to follow. A run that starts from free atoms' orbitals, with high parallel spins, ends instead in a metal with moments of 2.6 μB. That lies 141 meV per atom above the lowest state that a search of the orbitals finds, with both on a starting guess that a learned potential had relaxed and DFT hadn't."]}}